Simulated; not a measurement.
{"formula": "Ba2AlSnS5", "space_group": "Cmc2_1", "property": "band gap", "method": {"name": "HSE06, without phonons or spin–orbit coupling", "program": "dft", "known_error": "We have no test on such magnets, and in our tests on 44 magnetic insulators of 3d metals HSE06 missed the measured gap by 0.7 eV on average."}, "notes": ["Whether the gap is direct is judged in the zone of the magnetic cell, which is twice as large as the crystal's primitive cell and folds its bands.", "HSE06 with spin–orbit coupling isn't set up here for magnets.", "Spin–orbit coupling, which is left out, may change this gap."], "caution": "The crystal's structure or ground state is in some doubt; see the notes after the results.", "structure": {"cell": {"a": 4.007, "b": 17.996, "c": 12.853}, "sites": [["Ba", "4a", 0, 0.1134, 0], ["Ba", "4a", 0, 0.1308, 0.363], ["Al", "4a", 0, 0.4434, 0.2538], ["Sn", "4a", 0, 0.2097, 0.6547], ["S", "4a", 0, 0.0376, 0.6622], ["S", "4a", 0, 0.289, 0.0177], ["S", "4a", 0, 0.3208, 0.3032], ["S", "4a", 0, 0.3478, 0.6791], ["S", "4a", 0, 0.4971, 0.9045]], "relaxed_in": "r²SCAN+rVV10", "starting_structure": "a calculated one from the Alexandria database"}, "values": {"band_gap_eV": 0.34, "gap_type": "indirect", "least_direct_gap_eV": 0.61, "band_gap_with_spin_orbit_eV": null, "sizes_of_the_largest_moments_within_atomic_spheres_μB": {"Sn": 0.17, "S": 0.16}}, "ground_state": {"method": "r²SCAN+rVV10", "program": "dft", "energy_above_hull_meV_per_atom": 75, "band_gap_eV": 0.0, "band_gap_with_spin_orbit_eV": 0.0, "magnetic_order": "antiferromagnetic", "kind_of_order_is_decided_in_this_method": false}, "notes_on_the_results": {"notes": ["The remaining notes are on the crystal's structure and ground state.", "The magnetic order is undecided, since the lowest states are too close to rank with confidence. Only some starts reach its moments, and DFT often gives such a metal moments that the real one lacks, so this one's may not be real.", "The ground state's bands, in r²SCAN+rVV10, touch or overlap only slightly, and that functional can close a real gap."]}, "run_times": {"this_property": ["HSE06 single point with band energies, 2 runs (36 atoms, 6 k-points, spin-polarised): 1.8 min (bands at 5 k-points) and 2.0 min (bands at 10 k-points) on 32 vCPUs (AMD EPYC)."]}}